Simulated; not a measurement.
{"formula": "C16H12K2O6", "space_group": "P2_1/c", "property": "relaxed structure and formation energy", "method": {"name": "r²SCAN+rVV10", "program": "dft", "known_error": "On molecular and organic crystals with hydrogen in our tests, none with a Hubbard U, it put 14 formation energies 0.1 eV per atom below their measured enthalpies, and made volumes 5% too small, on average. Its competing phases and elements may have used any of our builds. Put on one zero, their energies agreed within 0.13 meV per atom in nine of ten, but about one magnetic run in fifty ended in another state."}, "notes": ["A learned potential took the relaxation's first steps, and DFT finished it. No distortion of lower symmetry was looked for, except any that an order of spins or orbitals brings, so the crystal may be unstable against one.", "The hull is built from a list of measured and predicted phases of these elements, in the same method. Most of those were relaxed by a learned potential and then loosely by DFT, which in a few left the potential's cell as it was.", "The formation energy leaves out zero-point energy, which matters with so much hydrogen.", "An organic compound can lie far above the hull and still keep, since its bonds change only over high barriers.", "The groups are judged by their atoms' distances, and leave out bonds to metals.", "A label such as H1 counts that element's sites, in the structure's order.", "The formation energy is relative to bcc K, H₂ molecules, graphite and O₂ molecules.", "Our list of phases has no other structure of this formula, so none was compared.", "The gap in r²SCAN+rVV10 is typically 20 to 30% too narrow, by our tests."], "values": {"formation_energy_eV_per_atom": -0.474, "energy_above_hull_meV_per_atom": 178, "cohesive_energy_eV_per_atom": 5.21, "band_gap_eV": 3.92, "gap_is_direct": true, "least_direct_gap_eV": 3.92, "density_g_per_cm3": 1.67, "volume_Å3_per_atom": 10.48, "magnetic_order": "none", "covalent_groups_of_non_metals_per_formula_unit": {"C16H12O6": 1}, "dimensions_of_bonding": 3, "is_polar": false, "nearest_neighbours_Å": {"H–C": 1.08, "C–O": 1.26, "C–C": 1.38, "K–O": 2.62}, "neighbours": {"K": "6 O at 2.62 to 3.01 Å and 3 C (1 at 3.20, 1 at 3.30 and 1 at 3.33 Å) [2 more C at 3.52 to 3.57 Å]", "H1, H2, H3, H4, H5 and H6": "1 C at 1.08 to 1.10 Å", "C1": "2 O at 1.26 Å (124° apart) and 1 C at 1.50 Å", "C2": "3 C (1 at 1.39, 1 at 1.40 and 1 at 1.50 Å)", "C3": "1 H at 1.08 Å, 2 C at 1.38 and 1.40 Å (C–C–C 121°) and 1 K at 3.33 Å", "C4, C5 and C6": "1 H at 1.08 Å and 2 C at 1.38 to 1.40 Å (C–C–C 119 to 121°)", "C7": "1 O at 1.36 Å and 2 C at 1.39 and 1.40 Å", "C8": "2 H at 1.09 and 1.10 Å (109° apart), 1 O at 1.42 Å and 1 C at 1.51 Å (O–C–C 106°)", "O1 and O2": "1 C at 1.26 Å and 3 K at 2.62 to 3.01 Å", "O3": "2 C at 1.36 and 1.42 Å (118° apart)"}, "shortest_distances_of_other_pairs_Å": {"K–K": 3.68}, "lowest_mixture_of_other_formulas": [{"formula": "C", "share_of_atoms": 0.375}, {"formula": "K4(CO3)2·3H2O", "space_group": "C2/c", "share_of_atoms": 0.292, "formation_energy_eV_per_atom": -1.595, "structure_is_from": "the Materials Project"}, {"formula": "CH4", "space_group": "I-43m", "share_of_atoms": 0.208, "formation_energy_eV_per_atom": -0.258, "structure_is_from": "the Materials Project"}, {"formula": "H2O", "space_group": "R-3", "share_of_atoms": 0.125, "formation_energy_eV_per_atom": -1.067, "structure_is_from": "the Materials Project"}], "energy_above_that_mixture_meV_per_atom": 178}, "structure": {"cell": {"a": 18.119, "b": 3.916, "c": 11.206, "beta": 108.36}, "sites": [["K", "4e", 0.0613, 0.1816, 0.1496], ["H", "4e", 0.1917, 0.7118, 0.2439], ["H", "4e", 0.2321, 0.1177, 0.6132], ["H", "4e", 0.3221, 0.5962, 0.7471], ["H", "4e", 0.362, 0.1891, 0.1178], ["H", "4e", 0.4356, 0.6427, 0.5472], ["H", "4e", 0.492, 0.2308, 0.1055], ["C", "4e", 0.1225, 0.7137, 0.9236], ["C", "4e", 0.2022, 0.5956, 0.9281], ["C", "4e", 0.2288, 0.6548, 0.8255], ["C", "4e", 0.2515, 0.0712, 0.5326], ["C", "4e", 0.3015, 0.5457, 0.8263], ["C", "4e", 0.3249, 0.1822, 0.5353], ["C", "4e", 0.3492, 0.1301, 0.4304], ["C", "4e", 0.4678, 0.068, 0.0228], ["O", "4e", 0.0805, 0.6559, 0.3218], ["O", "4e", 0.1012, 0.674, 0.0197], ["O", "4e", 0.4186, 0.2395, 0.4211]], "relaxed_in": "r²SCAN+rVV10", "before_relaxation": {"source": "a measured one from the Crystallography Open Database", "space_group": "P2_1/c", "cell": {"a": 18.07, "b": 3.987, "c": 11.319, "beta": 107.19}, "sites": [["K", "4e", 0.0623, 0.1958, 0.15], ["H", "4e", 0.1997, 0.741, 0.2572], ["H", "4e", 0.2327, 0.1005, 0.5994], ["H", "4e", 0.3215, 0.5766, 0.7604], ["H", "4e", 0.3552, 0.213, 0.104], ["H", "4e", 0.4383, 0.6153, 0.5442], ["H", "4e", 0.4875, 0.2092, 0.0944], ["C", "4e", 0.1223, 0.7145, 0.9229], ["C", "4e", 0.2025, 0.5953, 0.9278], ["C", "4e", 0.2305, 0.6478, 0.8266], ["C", "4e", 0.2502, 0.067, 0.5308], ["C", "4e", 0.3034, 0.537, 0.828], ["C", "4e", 0.3238, 0.181, 0.5339], ["C", "4e", 0.3494, 0.1339, 0.4307], ["C", "4e", 0.4674, 0.0672, 0.0225], ["O", "4e", 0.081, 0.6705, 0.3209], ["O", "4e", 0.1007, 0.6892, 0.0186], ["O", "4e", 0.4195, 0.2442, 0.4217]]}}, "measured": ["Measured at 298 K: a = 18.070 Å, b = 3.987 Å, c = 11.319 Å and β = 107.19° (Ma et al., Acta Crystallographica E, 2012; COD 2234444). The relaxed volume is 3.1% smaller. In the measured cell, the relaxed fractional coordinates put every atom but H within 0.07 Å of its measured place, and every H within 0.21 Å. A measured place of H is often rough, above all where it was found with X-rays, which hardly see H and put it too near the atom that it is bonded to."], "notes_on_the_results": {"notes": ["No moments survive from a start with parallel spins.", "The band gap is direct, at Γ. The conduction bands are as low at the zone-boundary point k = (0.5, 0, 0), to within 0.01 eV. Here k is in the reciprocal axes of the conventional cell."]}, "run_times": {"relaxation_and_ground_state": ["The learned potential PET-MAD, first guess at the structure, which DFT may not use (72 atoms): 23 s on 4 vCPUs (Intel Xeon).", "r²SCAN+rVV10 single point, 2 runs (72 atoms): 19 s (18 k-points, spin-polarised) and 20 s (60 k-points) on 16 vCPUs (AMD EPYC).", "r²SCAN+rVV10 relaxation (72 atoms, 18 k-points, 11 steps): 37 s on 16 vCPUs (AMD EPYC).", "r²SCAN+rVV10 single point with band energies, 2 runs (72 atoms, 18 k-points): 18 s (bands at 10 k-points) and 26 s (bands at 37 k-points) on 16 vCPUs (AMD EPYC).", "Together these used 34 vCPU-minutes."]}}